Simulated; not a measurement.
{"formula": "Sc4CBiSb", "space_group": "Cmcm", "property": "plasma frequency and Fermi velocity", "method": {"name": "r²SCAN", "program": "The DFT code and BoltzTraP2 26.3.1", "known_error": "In our tests on 28 metals, its plasma frequencies missed the measured ones by 13% in the median and were mostly too high, most of all in the magnets Fe and FeSn, at 1.7 and 2.6 times the measured."}, "notes": ["BoltzTraP2 interpolated the bands from 342 irreducible k-points. The sums over the Fermi surface are at 300 K, without spin–orbit coupling. The plasma frequency is Drude's, unscreened. All electrons are taken to have one mean free path λ, which isn't calculated. Correlations that make electrons heavier are left out.", "These are the figures of the magnetic order that is given, and can change much with that order."], "caution": "The crystal's structure or ground state is in some doubt; see the notes after the results.", "values": {"plasma_frequency_eV": 2.46, "rms_fermi_velocity_1e5_m_per_s": 2.61, "resistivity_times_mean_free_path_1e-16_ohm_m2": 23.4, "lowest_plasma_frequency_eV": 2.01, "highest_plasma_frequency_eV": 2.71, "resistivity_times_mean_free_path_along_best_axis_1e-16_ohm_m2": 20.0, "resistivity_times_mean_free_path_along_worst_axis_1e-16_ohm_m2": 33.0, "spin_polarisation_of_current_percent": 19}, "structure": {"cell": {"a": 6.325, "b": 14.975, "c": 6.326}, "sites": [["Sc", "4c", 0, 0.0966, 0.25], ["Sc", "4c", 0, 0.4001, 0.25], ["Sc", "8d", 0.25, 0.25, 0], ["C", "4c", 0, 0.2489, 0.25], ["Bi", "4c", 0, 0.6023, 0.25], ["Sb", "4c", 0, 0.8938, 0.25]], "relaxed_in": "r²SCAN", "starting_structure": "a calculated one from the Alexandria database"}, "ground_state": {"method": "r²SCAN", "program": "dft", "energy_above_hull_meV_per_atom": 2, "magnetic_order": "ferromagnetic", "kind_of_order_is_decided_in_this_method": false}, "notes_on_the_results": {"notes": ["The plasma frequency is 2.71 eV along c, 2.62 along a and 2.01 along b, with a root mean square of 2.46.", "The resistivity times λ is 20.0 × 10⁻¹⁶ Ω m² along c, 20.8 along a and 33.0 along b, with a harmonic mean of 23.4.", "The mean plasma frequency is 1.90 eV for the majority spin and 1.56 eV for the minority spin, which add in squares. In these sums the two spins have 0.48 and 0.25 states per eV and atom, with root-mean-square velocities of 2.50 and 2.81 × 10⁵ m/s. With one relaxation time, the current's spin polarisation is 19%, in favour of the majority spin.", "The remaining notes are on the crystal's structure and ground state.", "The magnetic order is undecided, since the lowest states are too close to rank with confidence. DFT often gives a metal weak moments that the real one lacks, so this one's may not be real."]}, "run_times": {"this_property": ["r²SCAN single point with band energies, 5 runs (14 atoms, 288 k-points, spin-polarised): from 32 s (bands at 62 k-points) to 63 s (bands at 320 k-points) on 16 vCPUs (AMD EPYC), summing to 3.9 min.", "BoltzTraP2, band interpolation and Boltzmann transport, 3 runs (14 atoms, 18 bands): from 4 s (62 irreducible k-points) to 4 s (342 irreducible k-points) on 4 vCPUs (AMD EPYC), summing to 12 s.", "Together these used 63 vCPU-minutes."]}}